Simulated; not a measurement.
{"material": "amorphous SiO₂/largely crystalline HfO₂ with an oxide layer of 50% Sm and 50% Ti", "family": "dipole layers between amorphous silica and largely crystalline hafnia", "design": {"dopant": "Ti", "codopant": "Sm", "share": 50}, "added_cations_1e14_per_cm2": {"Sm": 3.63, "Ti": 3.63}, "method": "Learned potentials made this structure. NEP89 quenched the two films, and PET-MAD relaxed them, and then, with every mass set to 25 u, melted the middle of the stack at 5000 K, held it at 3200 K for 4.5 ps, cooled it to 1400 K in 9 ps and then to 100 K, and relaxed it. r²SCAN in our DFT code at 500 eV (PAW, Γ point, dipole correction) then relaxed it for up to 12 steps, towards 0.12 eV/Å. Atoms tagged 0 stayed where the potentials put them, and those tagged 2 moved as one body. The undoped stacks' and crystalline oxides' values were calculated beforehand in our DFT code, with the same PAW files. A threshold shift is the vacuum step of a blank, which is the same stack with a layer of HfO₂, less this stack's. The learned potential is poor for open 4f shells, so it melted Y in place of Sm, and only the DFT relaxation tells the two apart. There Sm is trivalent, with its 4f electrons held in the core, so their levels are left out of the gap.", "check_against_measurements": "This method missed its check: for six elements, differences between mean shifts were 0.32 V off, where 0.25 was allowed and predicting no change gives 0.44. That supports a large change's direction, and not its size. The other quantities are unchecked. No measured shift was compared for Sm. Measured with Ti alone, in other stacks: about +0.25 V for 1 nm of its oxide (Maeng et al., Applied Physics Letters 96, 082905, 2010).", "limits": "There is no silicon channel, gate metal or fixed charge, and the layer was put at the interface by hand. The potentials have no explicit long-range electrostatics. PET-MAD's energies favour large dipoles more than r²SCAN's do, so it probably exaggerates differences between layers. The slab's free faces can set its gap. The melt's height is fixed by an assumed volume for each oxide, which the added thickness mostly repeats.", "note": "This is one small glass. Its step scatters from glass to glass by 0.6 to 1.2 V, depending on the layer, so only the mean of many is a prediction. A state's shares are as our DFT code divides it among the atoms, and another division would give other shares.", "caution": "Some of these results are doubtful; see the notes after them.", "zero_of_the_shifts": "The blank only adds HfO₂ to HfO₂, which should shift nothing, yet its vacuum step lies 0.26 ± 0.05 V from that of the stack with no layer, for an unknown cause. So the zero of these shifts is unsure by about that much, and those from the blank were mostly more negative than the measured ones. This layer's mean shift is negative from the blank and positive from the stack with no layer, so the calculation doesn't show which way it moves a threshold.", "threshold_shift_of_all_cells_V": {"mean": -0.202, "standard_error": 0.065, "cells": 126, "mean_from_the_stack_with_no_layer": 0.062}, "r2SCAN": {"vacuum_step_hafnia_less_silica_eV": -1.811, "slab_gap_eV": 3.207, "highest_filled_state_shares": {"O": 0.94, "Si": 0.02, "Hf": 0.01, "Ti": 0.01, "Sm": 0.02}, "lowest_empty_state_shares": {"O": 0.21, "Si": 0.0, "Hf": 0.06, "Ti": 0.73, "Sm": 0.01}, "threshold_shift_V": 0.72, "largest_force_left_eV_per_angstrom": 0.117, "dopants": {"Sm": {"effective_coordination_number": 5.51, "oxygen_bond_angstrom": 2.335, "share_of_its_oxygens_on_Si": 0.28, "share_of_its_oxygens_on_Hf": 0.68}, "Ti": {"effective_coordination_number": 4.31, "oxygen_bond_angstrom": 1.862, "share_of_its_oxygens_on_Si": 0.16, "share_of_its_oxygens_on_Hf": 0.74}}, "Si_O_Si_bridges": 44, "oxygens_on_one_Si": 8, "O_O_bonds": 0}, "structure_from_the_learned_potentials": {"cell_angstrom": [10.5, 10.5, 29.0], "elements": "O O O Si O O Si Si O O O O O O Si O O Si Si O O O Si O O Si Si Si Si O O O Si Si O O O O O O O O O Si O Si O O O O O O Si Si Si O Si O Si O Si O O Si O Si Si O O O O O O O Hf Hf O O O Hf O O O Hf O Hf Hf O O O O Hf O Hf O O Hf O Hf O Hf O O Hf O Hf O O O O O O Hf O O O O Hf Hf Hf O O O O O Hf O Hf O O O Hf Hf Hf O O Hf O Hf O O O O O O Ti Sm O O O O O O O O O Ti Sm O Ti Ti O Sm Sm O O", "tags": "0101010001001100011110011111000000101000011100110011001110000000111100112121111221111222211111112111122221221222211122112221111212112112212211211111111111111111111111", "positions_angstrom": [[1.491, 1.993, 8.836], [3.57, 2.427, 10.584], [9.067, 2.102, 5.33], [6.462, 9.319, 10.684], [9.126, 8.83, 7.487], [1.816, 4.161, 10.245], [10.117, 4.784, 8.211], [3.852, 3.66, 6.499], [1.049, 8.034, 7.554], [3.223, 9.367, 12.72], [8.272, 7.332, 5.487], [5.706, 0.946, 8.057], [7.434, 1.868, 10.066], [0.272, 10.168, 9.014], [5.2, 6.271, 7.113], [8.322, 10.027, 5.292], [3.523, 3.583, 8.059], [1.224, 0.683, 9.83], [3.859, 2.829, 12.179], [2.563, 10.361, 10.274], [0.623, 1.142, 11.3], [2.605, 4.09, 5.586], [10.39, 8.672, 8.49], [0.747, 4.428, 15.495], [3.027, 1.478, 17.938], [9.176, 3.255, 13.23], [10.299, 0.687, 12.636], [0.481, 4.699, 10.967], [1.323, 4.971, 5.961], [8.034, 4.657, 5.684], [4.728, 7.453, 6.107], [4.507, 6.543, 8.561], [7.152, 0.854, 8.808], [3.943, 8.838, 6.403], [2.959, 7.771, 10.387], [4.949, 4.838, 6.409], [9.885, 4.745, 9.775], [9.481, 3.463, 7.507], [6.614, 1.457, 5.611], [8.233, 0.871, 7.589], [0.058, 4.29, 5.221], [7.386, 9.902, 9.502], [4.502, 1.696, 13.174], [4.05, 7.97, 9.215], [1.112, 4.947, 7.589], [1.286, 8.006, 5.942], [10.026, 1.954, 13.652], [2.443, 3.289, 12.968], [4.82, 10.1, 5.976], [6.773, 6.34, 7.374], [10.112, 3.993, 12.149], [10.033, 7.766, 9.794], [9.26, 3.594, 5.89], [5.319, 1.043, 6.466], [2.664, 3.07, 9.378], [6.95, 8.045, 11.456], [7.549, 1.287, 11.594], [9.29, 6.03, 7.572], [9.034, 8.709, 5.863], [0.013, 8.662, 5.213], [8.076, 6.075, 6.49], [2.578, 8.879, 5.553], [1.52, 6.485, 5.464], [8.101, 0.973, 5.966], [5.088, 8.938, 9.981], [2.532, 9.081, 11.274], [10.497, 7.54, 11.35], [0.999, 8.763, 11.659], [3.565, 8.89, 7.982], [4.25, 2.17, 6.07], [8.818, 0.361, 11.997], [7.701, 2.623, 12.598], [6.868, 5.381, 23.08], [7.327, 4.169, 19.881], [4.156, 5.618, 23.18], [1.519, 7.282, 18.448], [0.378, 1.577, 17.843], [7.962, 2.21, 17.76], [8.652, 4.185, 14.445], [4.273, 1.716, 23.22], [8.18, 0.267, 23.222], [6.095, 10.469, 19.708], [2.332, 4.115, 19.85], [9.173, 5.589, 19.402], [4.848, 4.401, 18.649], [6.938, 7.309, 22.394], [1.374, 3.574, 21.611], [5.234, 7.331, 23.613], [10.454, 3.499, 23.199], [5.332, 0.65, 15.996], [5.667, 3.46, 16.082], [9.38, 1.885, 19.156], [0.322, 10.076, 13.677], [7.238, 7.751, 17.013], [8.265, 1.426, 20.886], [0.052, 7.186, 19.949], [9.53, 9.089, 23.015], [2.945, 3.015, 15.954], [4.686, 8.952, 19.482], [10.022, 3.776, 18.996], [9.576, 8.968, 19.539], [7.996, 8.067, 23.787], [8.283, 6.191, 21.249], [9.146, 5.118, 22.774], [5.663, 1.965, 21.787], [1.706, 0.016, 17.854], [2.687, 2.125, 22.138], [4.866, 5.406, 21.365], [3.381, 9.638, 21.022], [2.302, 5.031, 22.617], [2.951, 0.008, 23.379], [8.455, 9.022, 21.305], [6.358, 3.887, 21.632], [3.558, 5.391, 14.687], [2.93, 8.873, 18.308], [2.501, 6.828, 20.19], [10.229, 6.778, 23.26], [4.146, 8.945, 22.849], [3.977, 6.782, 15.991], [7.565, 7.547, 13.25], [4.603, 3.666, 23.694], [5.464, 0.026, 23.34], [7.991, 3.306, 22.678], [6.526, 6.037, 13.716], [1.134, 7.735, 14.944], [6.61, 3.777, 17.881], [8.602, 10.473, 18.77], [9.357, 1.81, 22.556], [5.556, 1.989, 18.19], [0.178, 0.361, 23.167], [5.777, 8.998, 17.707], [6.798, 0.339, 17.79], [6.8, 0.126, 21.714], [9.535, 5.409, 15.977], [6.858, 9.093, 14.15], [2.849, 7.359, 23.075], [1.66, 0.229, 21.646], [0.794, 10.179, 19.787], [1.266, 6.836, 21.868], [5.771, 8.78, 21.446], [0.305, 1.887, 21.013], [10.465, 5.075, 21.202], [0.808, 8.805, 21.983], [8.288, 7.486, 18.701], [7.972, 9.589, 16.521], [4.473, 2.045, 16.722], [1.582, 3.481, 17.869], [0.228, 8.78, 17.705], [8.751, 7.2, 15.5], [2.938, 6.08, 17.612], [3.772, 8.587, 15.124], [4.894, 4.044, 12.214], [0.131, 5.916, 17.671], [5.801, 6.492, 16.461], [8.137, 5.13, 17.395], [9.419, 7.493, 12.522], [2.328, 4.044, 14.618], [6.082, 4.056, 13.929], [1.608, 10.189, 15.866], [3.936, 5.59, 19.557], [2.069, 9.087, 14.425], [5.041, 7.028, 19.378], [5.076, 10.222, 13.92], [9.905, 9.2, 15.598], [0.848, 6.168, 11.474], [6.31, 0.167, 11.731]]}, "structure_after_r2SCAN": {"cell_angstrom": [10.5, 10.5, 29.0], "elements": "O O O Si O O Si Si O O O O O O Si O O Si Si O O O Si O O Si Si Si Si O O O Si Si O O O O O O O O O Si O Si O O O O O O Si Si Si O Si O Si O Si O O Si O Si Si O O O O O O O Hf Hf O O O Hf O O O Hf O Hf Hf O O O O Hf O Hf O O Hf O Hf O Hf O O Hf O Hf O O O O O O Hf O O O O Hf Hf Hf O O O O O Hf O Hf O O O Hf Hf Hf O O Hf O Hf O O O O O O Ti Sm O O O O O O O O O Ti Sm O Ti Ti O Sm Sm O O", "tags": "0101010001001100011110011111000000101000011100110011001110000000111100112121111221111222211111112111122221221222211122112221111212112112212211211111111111111111111111", "positions_angstrom": [[1.491, 1.993, 8.836], [3.606, 2.365, 10.482], [9.067, 2.102, 5.33], [6.515, 9.298, 10.642], [9.126, 8.83, 7.487], [1.865, 4.157, 10.214], [10.117, 4.784, 8.211], [3.852, 3.66, 6.499], [1.049, 8.034, 7.554], [3.242, 9.447, 12.629], [8.272, 7.332, 5.487], [5.706, 0.946, 8.057], [7.446, 1.887, 10.034], [0.243, 10.172, 9.013], [5.2, 6.271, 7.113], [8.322, 10.027, 5.292], [3.523, 3.583, 8.059], [1.225, 0.684, 9.786], [3.9, 2.927, 12.004], [2.561, 10.354, 10.193], [0.66, 1.219, 11.235], [2.605, 4.09, 5.586], [10.39, 8.672, 8.49], [0.766, 4.568, 15.312], [3.039, 1.678, 17.802], [9.209, 3.285, 13.181], [10.352, 0.753, 12.555], [0.539, 4.696, 10.936], [1.323, 4.971, 5.961], [8.034, 4.657, 5.684], [4.728, 7.453, 6.107], [4.507, 6.543, 8.561], [7.152, 0.854, 8.808], [3.943, 8.838, 6.403], [2.991, 7.768, 10.38], [4.949, 4.838, 6.409], [9.915, 4.744, 9.777], [9.481, 3.463, 7.507], [6.614, 1.457, 5.611], [8.233, 0.871, 7.589], [0.058, 4.29, 5.221], [7.423, 9.9, 9.466], [4.705, 1.927, 13.027], [4.071, 7.968, 9.207], [1.112, 4.947, 7.589], [1.286, 8.006, 5.942], [10.033, 1.969, 13.628], [2.462, 3.248, 12.804], [4.82, 10.1, 5.976], [6.773, 6.34, 7.374], [10.187, 3.989, 12.125], [10.043, 7.743, 9.779], [9.26, 3.594, 5.89], [5.319, 1.043, 6.466], [2.67, 3.053, 9.34], [7.068, 8.047, 11.39], [7.598, 1.292, 11.543], [9.29, 6.03, 7.572], [9.034, 8.709, 5.863], [0.013, 8.662, 5.213], [8.076, 6.075, 6.49], [2.578, 8.879, 5.553], [1.52, 6.485, 5.464], [8.101, 0.973, 5.966], [5.124, 8.921, 9.976], [2.542, 9.094, 11.211], [10.539, 7.517, 11.322], [1.022, 8.759, 11.599], [3.565, 8.89, 7.982], [4.25, 2.17, 6.07], [8.876, 0.381, 11.936], [7.762, 2.641, 12.519], [6.864, 5.595, 22.85], [7.311, 4.402, 19.657], [4.151, 5.832, 22.95], [1.534, 7.476, 18.214], [0.368, 1.739, 17.568], [7.957, 2.408, 17.56], [8.667, 4.273, 14.33], [4.268, 1.929, 22.989], [8.175, 0.48, 22.992], [6.07, 10.674, 19.501], [2.352, 4.373, 19.668], [9.164, 5.782, 19.182], [4.809, 4.576, 18.419], [6.933, 7.522, 22.163], [1.369, 3.788, 21.38], [5.23, 7.545, 23.382], [10.449, 3.712, 22.969], [5.347, 0.825, 15.878], [5.633, 3.628, 15.917], [9.415, 2.058, 18.92], [0.437, 10.137, 13.528], [7.187, 7.961, 16.798], [8.263, 1.643, 20.658], [0.061, 7.387, 19.72], [9.526, 9.302, 22.785], [2.953, 3.107, 15.71], [4.676, 9.127, 19.267], [10.017, 3.961, 18.788], [9.58, 9.155, 19.318], [7.992, 8.28, 23.556], [8.278, 6.405, 21.018], [9.142, 5.332, 22.543], [5.659, 2.179, 21.556], [1.732, 0.225, 17.66], [2.682, 2.339, 21.907], [4.862, 5.619, 21.135], [3.372, 9.853, 20.795], [2.297, 5.245, 22.386], [2.946, 0.221, 23.149], [8.451, 9.236, 21.074], [6.353, 4.101, 21.401], [3.584, 5.422, 14.431], [2.928, 9.067, 18.111], [2.506, 7.046, 19.957], [10.225, 6.992, 23.029], [4.141, 9.159, 22.619], [4.011, 6.786, 15.766], [7.619, 7.562, 13.213], [4.599, 3.879, 23.464], [5.459, 0.24, 23.109], [7.986, 3.519, 22.448], [6.432, 6.168, 13.638], [1.193, 7.8, 14.921], [6.612, 3.985, 17.676], [8.61, 10.666, 18.57], [9.353, 2.024, 22.326], [5.563, 2.205, 18.044], [0.174, 0.574, 22.936], [5.763, 9.189, 17.514], [6.799, 0.552, 17.621], [6.795, 0.339, 21.483], [9.561, 5.583, 15.782], [6.909, 9.11, 14.104], [2.845, 7.572, 22.845], [1.655, 0.443, 21.416], [0.772, 10.414, 19.568], [1.261, 7.05, 21.638], [5.766, 8.993, 21.216], [0.305, 2.106, 20.779], [10.452, 5.279, 20.967], [0.803, 9.018, 21.752], [8.306, 7.684, 18.437], [7.926, 9.815, 16.352], [4.48, 2.226, 16.585], [1.587, 3.748, 17.612], [0.256, 8.988, 17.51], [8.725, 7.353, 15.31], [2.916, 6.216, 17.379], [3.839, 8.606, 14.984], [4.8, 4.234, 11.922], [0.143, 6.092, 17.465], [5.813, 6.582, 16.35], [8.176, 5.276, 17.184], [9.493, 7.447, 12.516], [2.316, 4.121, 14.389], [6.04, 4.092, 13.695], [1.761, 10.346, 15.68], [3.929, 5.766, 19.355], [2.135, 9.136, 14.343], [5.04, 7.212, 19.157], [5.119, 10.32, 13.818], [9.879, 9.408, 15.422], [0.918, 6.161, 11.445], [6.372, 0.161, 11.677]]}, "notes_on_the_results": {"known_limit": "Where our DFT code holds a lanthanide's 4f shell in the core, it uses pslibrary's PAW files with an added f projector. That projector was set by agreement with VASP, so a repeat in VASP isn't wholly independent. "}, "run_times": ["melt and quench of 2 cells with the learned potential PET-MAD, 64 runs (166 atoms): 2,433 to 7,972 s each on 4 vCPUs (AMD EPYC, Intel Xeon).", "r²SCAN relaxation in our DFT code, 128 runs (166 atoms): 126 to 1,040 s each on 16 vCPUs (AMD EPYC, Intel Xeon).", "HSE06 single point in our DFT code, 4 runs (166 atoms): 474 to 921 s each on 16 vCPUs (AMD EPYC)."]}